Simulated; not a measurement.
{"title": "F₂ breaking the Si–Si dimer bond of (*Si)₂(*SiH)SiH, on Si(100)-(2×1), with one H on each dimer atom (strained by -2%)", "sort": "cleavage of a dimer bond", "process": "chemical etching, by neutral molecules or atoms in a vacuum, with no ions, light or solvent", "equation": "(*Si)₂(*SiH)SiH + F₂(g) → (*Si)₂SiHF + *SiHF", "notation": "A star marks an atom that is bound to the rest of the solid, a dot a dangling bond, and (g) one molecule or atom in the gas.", "surface": "Si(100)-(2×1), with one H on each dimer atom. The slab was compressed by 2% along both directions of its plane, and its held atoms kept their heights.", "molecules": ["F₂, fluorine"], "series": [{"series": "A molecule breaks one of a surface atom's bonds (the proton's relay: none; the surface: Si(100)-(2×1), with one H on each dimer atom; the site: 1; the bond: to *SiH (a dimer bond); the atom's end groups: H; the atom's bonds to the solid: 3; the strain, in %: -2)", "what_changes": "the etchant", "here": "F₂"}, {"series": "A molecule breaks one of a surface atom's bonds (the etchant: F₂; the proton's relay: none; the surface: Si(100)-(2×1), with one H on each dimer atom; the site: 1; the atom's end groups: H; the atom's bonds to the solid: 3; the strain, in %: -2; the kind of bond: one to the solid)", "what_changes": "the bond", "here": "to *SiH (a dimer bond)"}, {"series": "A molecule breaks one of a surface atom's bonds (the etchant: F₂; the proton's relay: none; the surface: Si(100)-(2×1), with one H on each dimer atom; the site: 1; the bond: to *SiH (a dimer bond); the atom's end groups: H; the atom's bonds to the solid: 3)", "what_changes": "the strain, in %", "here": "-2"}], "method": {"slab": "The slab was cut from the bulk crystal, with 7 atomic layers and an H-capped back. The lowest 2 layers and their H are held. For this record DFT relaxed all but the 32 held atoms of the slab's 80 (Si₅₆H₂₄), in a periodic cell of 10.65 by 10.65 Å at 90° (1.14 nm²) that is 27.5 Å high. The cell's sides and the held atoms' places were set beforehand, with our DFT code, another plane-wave PAW code.", "dft": "Plane-wave PAW DFT in VASP 6.6.1, with a cutoff of 500 eV, a 2×2 mesh of k-points shifted from Γ by 0.5 and 0.5 of a step, Gaussian smearing of 0.01 eV and a dipole correction. Each gas is one molecule in a box, at the same cutoff. The PAW datasets are VASP's F_GW_new, H_GW and Si, whose projectors are applied in real space on slabs. Structures were converged on r²SCAN+rVV10's own forces, to 0.03 eV/Å unless a doubt says otherwise, by our optimiser, in which a learned potential only chooses the next point. Each energy is then a single point from a fresh start, with its total moment held at a whole number. Where a closed shell on a slab had orbitals that polarise easily, or a narrow gap, a start with opposed moments was tried too, and a triplet if that won, if the gap was narrow or, in r²SCAN+rVV10, if one atom had filled and empty levels close together. A molecule with a small gap was tried at other total moments. Other methods began from r²SCAN+rVV10's moments, and on a slab kept an open shell's total. The lowest state is given, and that search can miss a lower one. The values in HSE06-D3(BJ), rev-vdW-DF2 and RPBE are such single points on r²SCAN+rVV10's structures, and not those methods' own minima or saddles. RPBE has no dispersion term, so can put a state that dispersion binds, as it does a large adsorbed molecule, far too high. Short launches in RPBE start each run, seed its spins, and print the charges of r²SCAN+rVV10's orbitals, which they then hold still. Their energies and forces, of which VASP can warn, aren't used. HSE06's exact exchange is on VASP's coarser grid (PRECFOCK = Fast), which by an estimate puts about 1% of such cases off by 0.02 to 0.05 eV, or over 10% of a small value.", "search": "Paths were searched with the potential PET-MAD (PET-MAD-S 1.6, learned from r²SCAN without spin), with D3(BJ) added. From 1 choice of reacting atoms it relaxed 80 poses with the bonds half made, tried to climb from 16 of them to saddles, and drove the bonds from 10 other starts, and found 4 paths, repeats included. The lowest paths, if any, were then tried in DFT. A lower path, or another reaction altogether, may exist. Any barrier between the gas and the path's start wasn't searched for in DFT. Beside those counts, a second search from 40 new starts, with another learned potential, offered DFT no further path. Paths that begin after some other reaction were refused. The lowest product was also sought by a second search, from new starts. Products with no other broken bond were also sought from every side of the bond. The searches for paths gave DFT none of this step. In a further try DFT led the etchant to the bond along 2 open lines, which PET-MAD had helped to choose. On a line, one of the etchant's atoms was held near points 0.2 Å apart while the rest relaxed roughly, and was then let go. Saddles were sought freely from the humps of any line that ended as asked. Of 2 starts, 1 gave the step's new bonds with no other change, and 1 took the etchant to another atom or bond. The path that is given came from that try.", "clusters": "A value “on a cluster” is the slab's in HSE06-D3(BJ), plus the named method's less HSE06-D3(BJ)'s on H14F2Si9, which is cut from each structure around the reacting atoms, with H on its 12 cut bonds. A gas is its own cluster. Those runs are PySCF's, all-electron and scalar-relativistic (X2C), with density fitting and no counterpoise correction. The functionals are in x2c-TZVPPall with added diffuse functions, and the VV10 and rVV10 terms are evaluated on densities that were converged without them. Whatever the cluster leaves out, such as most of a molecule's binding by dispersion, stays the hybrid's. As a test of the cut, the change from r²SCAN+rVV10 to HSE06-D3(BJ) in the reaction energy differs by 0.01 eV between cluster and slab, or 0% of that value. In six steps of deposition, ωB97M-V's values on a cluster lay a mean 0.07 eV (6%) from its values on the whole slab in our DFT code, mostly binding more, and 0.19 eV (25%) for one adsorption.", "zero_point_terms": "They are harmonic, from the vibrations of 10 atoms at and around the reacting bonds, with all the others held. DFT's are from central differences of 0.03 Å, which soften the turning of an X–H, so that a free H₂'s or HF's reads up to about 200i cm⁻¹. "}, "known_errors": ["Where 17 saddles from the same search were set against experiments, mostly for small molecules on silicon and metals, r²SCAN+rVV10's energy from the gas was off by 0.38 eV on average (70% of their mean size), and too low in 16. Against seven measured activation energies of eliminations from silanes, halodisilanes and germanes in the gas, r²SCAN+rVV10 with zero-point terms was off by 0.18 eV on average (8%), and missed our mark on the changes between like reactions (0.28 eV off, or about 100% of their mean size). On those molecules ωB97M-V (7%) and CCSD(T) (5%) met our marks. The highest step of one atom's removal didn't predict the measured activation energies of eight whole etches of Si and SiO₂, and missed our mark. Three of those, all by halogens or their atoms, had a stage for which no path to a stable product was found, and the other five were off by 0.8 eV on average (about 80%). These checks, and any counts of repeated searches, are from calculations in our DFT code, another code. The quickest 26 of 28 steps that were searched afresh in both codes had the same sort of outcome, though in one a search found only a part of the path. Their r²SCAN+rVV10 barriers and other energies differed by a mean 0.018 eV (under 2%), and by at most 0.05 eV but for two reaction energies (0.13 and 0.28 eV), whose searches probably found different products. The other 2 weren't compared.", "In a random 44 steps with a whole barrier, a harder search from another seed moved that by a mean 0.04 eV (3%), and lowered no highest saddle by over 0.05 eV, but in two it found only a barrier 0.3 or 0.5 eV (5 or 48%) higher. Of eight with a partial or stray path, it lowered one by 1.05 eV (75% of those barriers' mean). Of 11 with no barrier, it gave a saddle in one. ", "Energies are electronic ones, extrapolated to no smearing, with no zero-point, thermal or entropy terms and no spin–orbit coupling. They hold for this slab and coverage, and the slab's size wasn't varied for this case."], "doubts": ["In this step both of the molecule's halves form new bonds. A step in which one atom is taken and the rest escapes as a radical wasn't searched, and may be easier.", "This is the flat monohydride, whereas a wafer that was last cleaned in HF is rougher and richer in H."], "reacting_bonds": {"mechanism_searched": "The reacting Si atom gains F, and the Si atom from which it parts gains F.", "site_and_mechanism": "directly", "bonds_to_form": ["Si49–F81", "Si52–F82"], "bonds_to_break": ["F81–F82", "Si49–Si52"]}, "outcome": "No barrier was found along this path. DFT followed it to the reacted state. It starts 0.11 eV below the reactants apart, with the gas's nearest atom 2.5 Å from one of the surface's. The etchant was led in along one line, and was let go 2.3 Å from the atom at which it was aimed. From any point to a later one the energy rose by no more than 0.01 eV. A free etchant may well be drawn to another atom first. Only one of the molecule's atoms was led. The molecule's second half reaches its atom only as the structure relaxes, on a stretch where no other spin state was tried. It may well land elsewhere, or escape.", "values": [{"quantity": "barrier from the path's start to its end", "definition": "No saddle was found, in r²SCAN+rVV10. The other methods didn't test that.", "eV": {"r²SCAN+rVV10": 0.0}}, {"quantity": "reaction energy", "definition": "The energy of the path's end less that of the reactants apart. It's negative where the step releases energy. The product is the minimum in which this path ends, and may not be the lowest.", "eV": {"r²SCAN+rVV10": -7.8, "HSE06-D3(BJ)": -7.64, "rev-vdW-DF2": -7.41, "RPBE": -6.87, "ωB97M-V on a cluster": -7.92}, "agreement": "The slab's 3 methods with dispersion agree on the sign, and span 0.39 eV, or 5% of r²SCAN+rVV10's value. RPBE, without dispersion, has the same sign as r²SCAN+rVV10.", "zero_point_term_to_add_eV": {"r²SCAN+rVV10": 0.09}}, {"quantity": "reaction energy to the lowest product found", "definition": "The same equation's energy, to the lowest product of a separate search over sites and conformers, which a learned potential proposed and DFT relaxed. No path to that product was calculated. This case's series take this value. Its route or site: directly. In it Si49 is bonded to H73, F81, Si48 and Si41; Si52 is bonded to H76, F82, Si43 and Si44; F81 is bonded to Si49; F82 is bonded to Si52.", "eV": {"r²SCAN+rVV10": -7.87, "HSE06-D3(BJ)": -7.69, "rev-vdW-DF2": -7.47, "RPBE": -6.9}, "agreement": "The slab's 3 methods with dispersion agree on the sign, and span 0.40 eV, or 5% of r²SCAN+rVV10's value. RPBE, without dispersion, has the same sign as r²SCAN+rVV10."}], "states": {"about": "All of these are r²SCAN+rVV10's, unless a key names another method. An atom's number is its place in the cell, and a bonded neighbour is any atom within about 1.3 times the sum of the covalent radii, which at a saddle can be a mere contact. Energies count from the surface before the step, with any arriving gas far away. Stiff vibrations are the harmonic ones above 1300 cm⁻¹, of the atoms around the reacting bonds alone. A slab's gap and edges are those of the whole thin slab at its k-points, surface states and underside included, so they aren't the material's own. Those points omit Γ, so they can overstate even the slab's gap, and serve only to compare states. Where a molecule has no bound empty level, its LUMO is a state of its box. The dipole is the whole cell's, and is positive where its positive end is on top. Bader's charges are left out where their basins were doubtful, and on a slab with covalent bonds between like atoms, where their signs can mislead. Hirshfeld's are on another scale, and are usually several times smaller. ", "in_order": [{"state": "the surface before the step", "is": "a minimum", "lengths_Å": {"Si49–Si52": 2.4}, "stiff_vibrations_per_cm": [2157, 2163], "bonded_neighbours_Å": {"Si49": "H73 1.49, Si48 2.33, Si41 2.33, Si52 2.40", "Si52": "H76 1.49, Si43 2.33, Si44 2.33, Si49 2.40"}, "hirshfeld_charges_e": {"Si49": 0.07, "Si52": 0.07}, "gap_eV": {"r²SCAN+rVV10": 1.66, "HSE06-D3(BJ)": 2.12}, "band_edges_from_the_vacuum_eV": {"r²SCAN+rVV10": {"highest_filled": -5.05, "lowest_empty": -3.39}, "HSE06-D3(BJ)": {"highest_filled": -5.3, "lowest_empty": -3.18}}, "dipole_e_Å": 0.04}, {"state": "the arriving gas", "is": "a molecule of F₂", "lengths_Å": {"F81–F82": 1.4}, "bonded_neighbours_Å": {"F81": "F82 1.40", "F82": "F81 1.40"}, "hirshfeld_charges_e": {"F81": 0.0, "F82": 0.0}, "homo_lumo_gap_eV": {"r²SCAN+rVV10": 4.66, "HSE06-D3(BJ)": 7.13}}, {"state": "the path's start", "is": "no minimum, but the outer end of the line along which the etchant was led", "energy_eV": -0.11, "lengths_Å": {"Si49–F81": 4.86, "Si52–F82": 3.51, "F81–F82": 1.45, "Si49–Si52": 2.4}}, {"state": "the path's end", "is": "a minimum", "energy_eV": -7.8, "lengths_Å": {"Si49–F81": 1.6, "Si52–F82": 1.6, "F81–F82": 2.6, "Si49–Si52": 4.29}, "stiff_vibrations_per_cm": [2177, 2178], "bonded_neighbours_Å": {"Si49": "H73 1.49, F81 1.60, Si48 2.33, Si41 2.33", "Si52": "H76 1.49, F82 1.60, Si43 2.33, Si44 2.33", "F81": "Si49 1.60", "F82": "Si52 1.60"}, "hirshfeld_charges_e": {"Si49": 0.24, "Si52": 0.24, "F81": -0.19, "F82": -0.19}, "gap_eV": {"r²SCAN+rVV10": 1.62, "HSE06-D3(BJ)": 2.07}, "dipole_e_Å": -0.18}]}, "structures": {"about": "Positions in Å of the reacting groups and the atoms that hold them, with the vacuum along +z. The minima and saddles are r²SCAN+rVV10's. The slab is periodic in its plane, so two bonded atoms may be printed a cell apart.", "the path's start": "Si41 4.06 6.59 13.80; Si43 3.93 1.40 13.80; Si44 6.60 4.07 13.80; Si48 1.40 3.93 13.80; Si49 3.15 4.84 15.05; Si52 4.85 3.15 15.04; H73 2.74 5.24 16.43; H76 5.25 2.74 16.42; F81 4.37 4.58 19.74; F82 4.35 4.05 18.39", "the path's end": "Si41 4.04 6.64 13.79; Si43 3.95 1.36 13.81; Si44 6.63 4.04 13.82; Si48 1.36 3.94 13.80; Si49 2.52 5.48 15.11; Si52 5.54 2.44 15.12; H73 1.53 6.44 15.66; H76 6.58 1.41 15.42; F81 3.22 4.79 16.38; F82 5.04 2.94 16.56"}, "run_times": ["search for the step's paths with the learned potential PET-MAD and D3(BJ), 2 runs (82 atoms): 430 to 1,870 s each on 16 vCPUs (AMD EPYC).", "starts for a second search with the learned potential PET-MAD and D3(BJ), 2 runs (82 atoms): 187 to 245 s each on 8 vCPUs (AMD EPYC).", "searches for saddles and their ends with a learned potential, and not DFT, 2 runs (82 atoms): 110 to 175 s each on one shared H100.", "search for the lowest product with the learned potential PET-MAD and D3(BJ) (82 atoms): 262 s on 16 vCPUs (AMD EPYC).", "search for open lines to the bond with the learned potential PET-MAD and D3(BJ) (82 atoms): 491 s on 16 vCPUs (AMD EPYC).", "first guesses at the step's saddles with the learned potential PET-MAD and D3(BJ) (82 atoms): 303 s on 16 vCPUs (AMD EPYC).", "relaxations with a learned potential, and not DFT (82 atoms): 9 s on one shared H100.", "checks of the proposed structures with the learned potential PET-MAD and D3(BJ) (82 atoms): 20 s on 8 vCPUs (AMD EPYC).", "search for an intact product with the learned potential PET-MAD and D3(BJ) (82 atoms): 310 s on 16 vCPUs (AMD EPYC).", "single points of a molecule or a capped cluster in HSE06-D3(BJ), ωB97M-V, r²SCAN+rVV10, in a triple-zeta basis, in PySCF, 2 runs (2 to 23 atoms): 13 to 257 s each on 8 vCPUs (AMD EPYC, Intel Xeon).", "single points of a molecule or a capped cluster in HSE06-D3(BJ), ωB97M-V, r²SCAN+rVV10, in a triple-zeta basis, in PySCF (25 atoms): 187 s on 16 vCPUs (Intel Xeon)."]}